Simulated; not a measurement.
{"title": "Diffusion of Y through Pd₂Si, by Pd vacancies", "series": ["Guests in Pd₂Si, on the Pd site", "Y in silicides, on a metal's site"], "method": "Plane-wave PAW DFT in our DFT code, in a neutral periodic cell of the ideal crystal, of fixed size, at 0 K, with no zero-point energy or spin–orbit coupling. The learned potential PET-OMat-S 1.0 proposed starting structures, and gives none of the values. r²SCAN relaxed them with quicker settings: a 2×2×2 k-mesh, a smearing of 0.2 eV, coarser grids, larger cores for a host's late metals, and plane waves that fade out around 390 eV. r²SCAN's energies are single points at those structures, on a 6×6×5 mesh (interpolated from a coarser one) with that cutoff at 390 eV and a search for lower electronic and magnetic states, and are extrapolated from a smearing of 0.1 eV to none. PBEsol, RPBE and optB86b-vdW gave single points on the coarse mesh, with spin only where r²SCAN has moments and with those structures stretched to each one's own lattice, and take r²SCAN's correction for the mesh.", "search": "The potential found 21 forms and tried 97 paths between them. r²SCAN then made 16 relaxations, screened the saddles that could matter by single points, and made 9 climbing-image elastic bands, from bent starts. No saddle's vibrations were calculated. The search allows one vacancy, within 5.1 Å of the guest, and at most one host atom on a wrong site, so it leaves out clusters of vacancies. This is diffusion through the perfect lattice, while in a real film grain boundaries are often much faster.", "definitions": "The migration barrier is the highest saddle of the lowest path found on which the guest can travel without end, over the defect's lowest form. The pair has to travel as a whole, so the vacancy must also get round the guest, or leave it and come back. A binding energy is positive where the two attract. The activation energies are the highest saddle over the lone guest on its site, with and without the cost of making the vacancy, and hold at low temperature while few guests are paired. But where a vacancy costs less than the binding energy, most guests on these sites are paired in equilibrium, so the one with equilibrium vacancies counts from the pair, and equals the migration barrier. Clusters aren't allowed for. A guest that prefers another sort of site has to pay that difference too. A removed host atom goes to a reservoir at either of two limits. Each is where the host meets that pure element (face-centred cubic Pd; diamond-cubic Si) or, if that comes first, where the other element's vacancies cost nothing. Each method has its own limits, which are named as in r²SCAN. These are outer bounds, which ignore antisites, the host's other compounds and any that the guest would form. A relaxation volume is by how much the defect would swell the crystal at a fixed shape (which the bulk modulus also assumes), and directions are on the conventional cell's three axes.", "known_errors": "Against measurements, the main method's activation energies with equilibrium vacancies, taken at a pure element's chemical potential or midway between the two and not at these records' narrower limits, were 51% off on average (2.25 eV, and at worst 101% too high, for Mo in MoSi₂) for 10 cases in TiC, ZrC, NbC, NiAl, MoSi₂, TiSi₂, CoSi₂ and TiN, and 9 were too high. That misses our mark for the values. The other functionals erred alike. The cell's size and the search's limits explain a part. The rest, which wasn't tested, is probably that real samples are off stoichiometry, and diffuse by clusters of defects or along boundaries. So diffusion in a real film may be many decades faster. The barrier wasn't checked apart from the other terms. In tests, a final mesh 1.6 times as dense moved 9 barriers by 0.01 eV on average (0.4% of their size, and 0.03 eV at most), and 21 vacancies' formation energies by 0.03 eV on average (1.4% of their size, and 0.13 eV at most). Cells of twice the size moved 14 barriers by 0.09 eV on average (3.0% of their size, and 0.39 eV at most), and 12 vacancies' formation energies by 0.07 eV on average (2.3% of their size, and 0.29 eV at most). VASP in our DFT code's place moved 7 barriers by 0.01 eV on average (0.3% of their size, and 0.02 eV at most), and 4 vacancies' formation energies by 0.01 eV on average (0.3% of their size, and 0.02 eV at most). The search can miss a lower path or form. Of 53 routes that a test searched again, twice as hard and with other potentials, 4 ended with a saddle or a resting form over 0.1 eV lower, and 2 with one that much higher, by up to 23% of the barrier. Binding energies are less sure in proportion. The denser mesh moved 7 of them by 0.03 eV on average (9% of their size, and 0.06 eV at most), and the larger cells moved 10 by 0.04 eV (10%, and 0.14 eV at most).", "host": {"name": "Pd₂Si", "structure": "Fe₂P type", "space_group": "P-62m (189)", "r²SCAN lattice constants, Å": [6.468, 6.468, 3.505], "r²SCAN bulk modulus, GPa": 194, "supercell": "108 sites, at least 11.2 Å from their images", "formation energy, eV per atom": {"r²SCAN": -0.69, "PBEsol": -0.76, "RPBE": -0.66, "optB86b-vdW": -0.67}, "r²SCAN mean Bader charges, e": {"Pd": -0.39, "Si": 0.78}, "r²SCAN chemical potentials, in eV from the pure elements'": {"Pd-rich": {"Pd": 0.0, "Si": -2.08}, "Si-rich": {"Pd": -1.04, "Si": 0.0}}}, "values": {"migration barrier, eV": {"r²SCAN": 1.02, "PBEsol": 1.38, "RPBE": 0.97, "optB86b-vdW": 1.24}, "vacancy's formation energy, eV": {"against pure Pd": {"r²SCAN": 1.58, "PBEsol": 1.71, "RPBE": 1.44, "optB86b-vdW": 1.64}, "Pd-rich": {"r²SCAN": 1.58, "PBEsol": 1.71, "RPBE": 1.44, "optB86b-vdW": 1.64}, "Si-rich": {"r²SCAN": 0.54, "PBEsol": 0.57, "RPBE": 0.45}}, "activation energy with equilibrium vacancies, eV": {"Pd-rich": {"r²SCAN": 2.47, "PBEsol": 2.91, "RPBE": 2.3, "optB86b-vdW": 2.66}, "Si-rich": {"r²SCAN": 1.43, "PBEsol": 1.76, "RPBE": 1.31, "optB86b-vdW": 1.65}}, "binding energy of the lowest pair, eV": {"r²SCAN": 0.13, "PBEsol": 0.18, "RPBE": 0.11, "optB86b-vdW": 0.21}, "activation energy at a fixed concentration of vacancies, eV": {"r²SCAN": 0.89, "PBEsol": 1.2, "RPBE": 0.86, "optB86b-vdW": 1.03}, "the path's highest hop that moves the guest": {"in which": "the guest moves 3.21 Å", "its top over the lowest pair, eV": {"r²SCAN": 0.53, "PBEsol": 0.88, "RPBE": 0.56, "optB86b-vdW": 0.86}}, "directions": "That barrier is for travel within the (0 0 1) plane or any equivalent. A vacancy that goes further than 5.1 Å from the guest wasn't tried, and might open more directions at that barrier.", "migration barrier in all three dimensions (an upper bound), eV": {"r²SCAN": 2.22, "PBEsol": 2.47, "RPBE": 2.02, "optB86b-vdW": 2.31}}, "rates": {"about": "Each is log₁₀ of a rate in s⁻¹, as ν exp(−E/kT) with that functional's energy. ν is 2.6 THz, the frequency in a sine-shaped well of the limiting hop's r²SCAN height, length and mass. That leaves out the entropy and the number of equivalent hops, which can add two or more decades, and an error of 0.1 eV is 0.75 decades at 400 °C.", "one pair's passages over the highest saddle": {"100 °C": {"r²SCAN": -1.4, "PBEsol": -6.2, "RPBE": -0.6, "optB86b-vdW": -4.3}, "400 °C": {"r²SCAN": 4.8, "PBEsol": 2.1, "RPBE": 5.2, "optB86b-vdW": 3.2}, "800 °C": {"r²SCAN": 7.6, "PBEsol": 5.9, "RPBE": 7.9, "optB86b-vdW": 6.6}}}, "the lowest form, in r²SCAN": {"form": "The guest is on a site of Pd, 0.14 Å from its centre. Empty site: Pd (4.7 Å from the guest).", "guest's nearest atoms' distances, Å": {"Pd": [2.84, 2.85, 2.96, 2.96, 2.98, 2.99, 3.13, 3.18, 3.24, 3.28, 3.42, 3.48], "Si": [2.92, 2.92, 2.92, 2.92, 2.97, 3.64]}, "guest's Bader charge, e": 1.74, "guest's Bader volume, Å³": 13.1, "guest's moment, μB": 0.0, "relaxation volume, Å³": 4.7, "atoms around the guest (x y z from it, Å)": "Pd 2.09 0.00 1.92; Pd 2.09 0.00 -1.94; Si 0.56 -1.97 -2.08; Si 0.57 -1.96 2.08; Si 0.58 1.97 2.07; Si 0.57 1.98 -2.07; Pd -1.91 1.48 -1.72; Pd -1.91 -1.47 -1.72; Si -2.97 0.01 0.06; Pd -1.94 -1.48 1.72; Pd -1.94 1.49 1.72; Pd 2.32 2.11 -0.01; Pd 2.37 -2.12 -0.02; Pd -0.52 -3.20 -0.01; Pd -0.55 3.23 -0.01; Pd -0.23 0.01 3.41; Pd -0.20 0.01 -3.47"}, "the highest saddle, in r²SCAN": {"on a hop in which": "an atom of Pd moves 2.58 Å", "guest's nearest atoms' distances, Å": {"Pd": [2.77, 2.8, 2.84, 2.91, 3.06, 3.13, 3.22, 3.29, 3.3, 3.55], "Si": [2.98, 3.0, 3.1, 3.13, 3.15, 3.54]}, "guest's Bader charge, e": 1.77, "guest's Bader volume, Å³": 13.9, "guest's moment, μB": 0.0, "relaxation volume, Å³": 13.2, "atoms around the guest (x y z from it, Å)": "Pd 1.93 -0.46 1.94; Pd 1.91 -0.47 -2.00; Pd -1.98 1.01 1.77; Pd -1.99 0.99 -1.88; Si -2.95 -0.44 -0.06; Si 0.37 1.37 -2.64; Pd 0.37 2.87 1.02; Si 0.42 -2.47 1.83; Si 0.39 1.35 2.80; Pd 2.59 1.76 -0.06; Si 0.42 -2.46 -1.92; Pd -2.02 -1.95 1.58; Pd -2.01 -1.96 -1.71; Pd 2.09 -2.55 -0.03"}, "path": {"about": "Energies here are r²SCAN's with the quicker settings, over form A, which is the lowest with the final ones. These hops can be repeated without end, and each round advances the guest by 3.23 Å along [1 1 0] on average.", "forms": {"A": {"energy, eV": 0.0, "form": "The guest is on a site of Pd, 0.14 Å from its centre. Empty site: Pd (4.7 Å from the guest)."}, "B": {"energy, eV": 0.0, "form": "The guest is on a site of Pd, 0.36 Å from its centre. Empty site: Pd (2.5 Å from the guest)."}, "C": {"energy, eV": 0.15, "form": "The guest is on a site of Pd, 0.22 Å from its centre. Empty site: Pd (4.8 Å from the guest)."}, "D": {"energy, eV": 0.12, "form": "The guest is on a site of Pd, 0.21 Å from its centre. Empty site: Pd (4.6 Å from the guest)."}, "E": {"energy, eV": 0.28, "form": "The guest is on a site of Pd, 0.25 Å from its centre. Empty site: Pd (3.6 Å from the guest)."}, "F": {"energy, eV": 0.18, "form": "The guest is on a site of Pd, 0.38 Å from its centre. Empty or shared sites: Si (2.4 Å from the guest), Si (2.4 Å from the guest), Pd (3.1 Å from the guest). An atom of Si (3.0 Å from the guest) lies off the sites, 2.37 Å from an atom of Pd. An atom of Si (3.0 Å from the guest) lies off the sites, 2.37 Å from an atom of Pd."}}, "hops": [{"from": "B", "to": "C", "in which": "an atom of Pd moves 2.62 Å", "top, eV": 0.94}, {"from": "C", "to": "D", "in which": "an atom of Pd moves 2.69 Å", "top, eV": 1.07}, {"from": "D", "to": "E", "in which": "an atom of Pd moves 2.58 Å", "top, eV": 1.08}, {"from": "E", "to": "F", "in which": "the guest moves 3.21 Å", "top, eV": 0.58}, {"from": "F", "to": "D", "in which": "an atom of Pd moves 2.66 Å", "top, eV": 0.72}, {"from": "D", "to": "C", "in which": "an atom of Pd moves 2.69 Å", "top, eV": 1.07}, {"from": "C", "to": "B", "in which": "an atom of Pd moves 2.62 Å", "top, eV": 0.94}]}, "run_times": ["r²SCAN relaxation of the perfect supercell, in our DFT code (108 atoms): 83 s on 16 vCPUs (AMD EPYC).", "r²SCAN single points at the full cutoff, on the fine mesh with a search for lower electronic states, and on the coarse mesh, in our DFT code, 9 runs (107 to 108 atoms): 27 to 41 s each on one H100.", "single points in PBEsol, RPBE, optB86b-vdW, in our DFT code, 4 runs (107 to 108 atoms): 11 to 31 s each on one H100.", "relaxations of a reference crystal or molecule in each functional, in our DFT code, 8 runs (1 to 9 atoms): 5 to 43 s each on 8 vCPUs (AMD EPYC, Intel Xeon).", "a search for forms and paths with the learned potential PET-OMat-S 1.0, which only proposes structures (107 atoms): 1,253 s on 8 vCPUs (AMD EPYC).", "a stretch of the search for the lowest path, which is many r²SCAN relaxations and elastic bands, in our DFT code (107 atoms): 282 s on one H100.", "a search for single sites' forms with the learned potential PET-OMat-S 1.0, which only proposes structures, 2 runs (107 to 108 atoms): 238 to 696 s each on 4 vCPUs (AMD EPYC, Intel Xeon).", "r²SCAN relaxations of one site, in our DFT code, 2 runs (107 to 108 atoms): 579 to 611 s each on 8 vCPUs (AMD EPYC 9755, Intel Xeon)."]}